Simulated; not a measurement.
{"formula": "ScRu2Ga2", "space_group": "P4/mbm", "property": "electric field gradients and quadrupole couplings", "method": {"name": "r²SCAN", "program": "dft", "known_error": "In our tests on 74 crystals, 83 quadrupole couplings of various elements lay typically 10% from the measured ones, and within 25% four times in five, though small ones can be far off."}, "notes": ["The gradients are for atoms at rest. Vzz is the tensor's principal value of largest size. A coupling is the size of eQVzz/h, for the isotope's tabulated quadrupole moment Q (Stone, IAEA, INDC(NDS)-0833, 2021)."], "caution": "Some of these results are doubtful; see the notes after them.", "values": {"sites": {"Sc": {"Vzz_1e21_V_per_m2": 2.33, "asymmetry": 0.0, "isotope": "45Sc", "quadrupole_coupling_size_MHz": 12.4, "highest_NQR_line_MHz": 2.66}, "Ru": {"Vzz_1e21_V_per_m2": -5.86, "asymmetry": 0.1, "isotope": "101Ru", "quadrupole_coupling_size_MHz": 65.1, "highest_NQR_line_MHz": 19.5}, "Ga": {"Vzz_1e21_V_per_m2": 2.91, "asymmetry": 0.97, "isotope": "69Ga", "quadrupole_coupling_size_MHz": 12.1, "highest_NQR_line_MHz": 6.91}}}, "structure": {"cell": {"a": 7.075, "c": 3.022}, "sites": [["Sc", "2a", 0, 0, 0], ["Ru", "4h", 0.1676, 0.6676, 0.5], ["Ga", "4g", 0.3709, 0.8709, 0]], "relaxed_in": "r²SCAN", "starting_structure": "a calculated one from the Open Quantum Materials Database"}, "ground_state": {"method": "r²SCAN", "program": "dft", "energy_above_hull_meV_per_atom": 18, "magnetic_order": "none"}, "notes_on_the_results": {"notes": ["By Löwdin's projections, Ga's p orbital along the axis of Vzz holds 0.72 electrons, and the two across it 0.80 each on average. These counts move charge from anions to cations, so they compare only between sites with like neighbours, and to about 0.03 electron. In our tests an imbalance of under 0.2 electron followed the gradient poorly.", "At Sc and Ru, a coarser mesh of k-points may change the gradient by up to a quarter, or by 0.04 × 10²¹ V/m² where it is small.", "Where the asymmetry is near 1, Vzz's sign and axis say little."]}, "run_times": {"this_property": ["r²SCAN single point with electric field gradients (10 atoms, 2,432 k-points): 14 s on 16 vCPUs (AMD EPYC).", "r²SCAN single point with electric field gradients (10 atoms, 1,274 k-points): 31 s on 4 vCPUs (AMD EPYC).", "r²SCAN single point (10 atoms, 550 k-points): 25 s on 4 vCPUs (AMD EPYC).", "Together these used 7.5 vCPU-minutes."]}}